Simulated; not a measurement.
{"formula": "NbPd2Ag", "space_group": "P4/mmm", "property": "orbital make-up of the electronic states", "method": {"name": "r²SCAN, with Löwdin's projections of the states", "program": "our DFT code", "known_error": "In our tests on 61 crystals, our DFT code and VASP agreed within 0.05 eV on a centre and 1 point on a share nine times in ten, but another choice of orbitals often changes a share by 10 to 60% of itself, and typically moves a centre by 0.1 eV, or by 0.3 for an early metal's d and 0.7 for a metal's p."}, "notes": ["Our DFT code projects the states on free atoms' orbitals, made orthogonal by Löwdin's method, and our own script averages over energy, so counts and shares are approximate.", "A shell's centre is the mean energy of the middle 80% of its filled states, over all its element's atoms, and its marks are the means around their 10% and 90% points. Its count includes its share of the bonds, so a formally empty shell has one too.", "Energies are from the Fermi level, and states are counted down to −12 eV, or −17 for Nb 4d. A shell may have gaps between its marks, so its centre is a mean and needn't be a level. Weight in a distant band can pull a mark far out, and the centre too.", "Densities of states are of both spins, and are converged to about 5%, except beside narrow peaks and in dips. Those at the Fermi level are averaged over about 0.1 eV, so beside a steep edge they take in its tail.", "The rest of the states lies in shells that aren't named, such as most elements' outer s, or in no orbital, as between the atoms. Most metals' empty p shells aren't projected on, so their neighbours' counts and shares take in part of that weight."], "values": {"filled_shells": {"Nb 4d": {"electrons_per_atom": 4.1, "centre_eV": -2.38, "lower_mark_eV": -4.8, "upper_mark_eV": -0.3}, "Pd 4d": {"electrons_per_atom": 9.3, "centre_eV": -3.11, "lower_mark_eV": -4.9, "upper_mark_eV": -1.4}, "Ag 4d": {"electrons_per_atom": 9.9, "centre_eV": -4.44, "lower_mark_eV": -5.6, "upper_mark_eV": -2.6}}, "states_at_the_fermi_level_per_eV_per_atom": 0.56, "mean_states_per_eV_per_atom_in_ranges_from_the_fermi_level": {"−1.5 to 0 eV": 0.73, "−0.3 to 0 eV": 0.68, "0 to 0.3 eV": 0.53, "0 to 1.5 eV": 0.53}, "shares_at_the_fermi_level_percent": {"Nb 4d": 50, "Pd 4d": 25, "Ag 4d": 3, "the rest": 22}, "states_at_the_fermi_level_per_eV_per_atom_of_its_element": {"Nb 4d": 1.13, "Pd 4d": 0.28, "Ag 4d": 0.065}}, "structure": {"cell": {"a": 2.86, "c": 7.898}, "sites": [["Nb", "1a", 0, 0, 0], ["Pd", "2h", 0.5, 0.5, 0.2421], ["Ag", "1b", 0, 0, 0.5]], "relaxed_in": "r²SCAN", "starting_structure": "a calculated one from the Alexandria database"}, "ground_state": {"method": "r²SCAN", "program": "our DFT code", "energy_above_hull_meV_per_atom": 86, "magnetic_order": "none"}, "notes_on_the_results": {"notes": ["Within 1.5 eV of the Fermi level the density of states, per eV and atom and averaged over about 0.1 eV, is highest (0.92) at −0.35 eV. Within 1.5 eV of the Fermi level it is lowest (0.44) at +0.60 eV."]}, "run_times": {"this_property": ["Our DFT code, r²SCAN single point with density of states (4 atoms, 720 k-points, 4,761-point k-mesh for the density of states): 22 s on 4 vCPUs (AMD EPYC)."]}}